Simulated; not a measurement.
{"material": "amorphous SiO₂/largely crystalline HfO₂ with an oxide layer of 75% Sc and 25% Ti", "family": "dipole layers between amorphous silica and largely crystalline hafnia", "design": {"dopant": "Ti", "codopant": "Sc", "share": 75}, "added_cations_1e14_per_cm2": {"Sc": 5.44, "Ti": 1.81}, "method": "Learned potentials made this structure. NEP89 quenched the two films, and PET-MAD relaxed them, and then, with every mass set to 25 u, melted the middle of the stack at 5000 K, held it at 3200 K for 4.5 ps, cooled it to 1400 K in 9 ps and then to 100 K, and relaxed it. r²SCAN at 500 eV (PAW, Γ point, dipole correction) then relaxed it for up to 12 steps, towards 0.12 eV/Å. Atoms tagged 0 stayed where the potentials put them, and those tagged 2 moved as one body. The undoped stacks' and crystalline oxides' values were calculated beforehand in the DFT code, with the same PAW files. A threshold shift is the vacuum step of a blank, which is the same stack with a layer of HfO₂, less this stack's.", "check_against_measurements": "This method missed its check: for six elements, differences between mean shifts were 0.32 V off, where 0.25 was allowed and predicting no change gives 0.44. That supports a large change's direction, and not its size. The other quantities are unchecked. Measured with Sc alone, in other stacks: −0.05 V for a whole film of its oxide, with fixed charge taken out (Adachi et al., ECS Transactions 11(4), 157, 2007). Measured with Ti alone, in other stacks: about +0.25 V for 1 nm of its oxide (Maeng et al., Applied Physics Letters 96, 082905, 2010).", "limits": "There is no silicon channel, gate metal or fixed charge, and the layer was put at the interface by hand. The potentials have no explicit long-range electrostatics. PET-MAD's energies favour large dipoles more than r²SCAN's do, so it probably exaggerates differences between layers. The slab's free faces can set its gap. The melt's height is fixed by an assumed volume for each oxide, which the added thickness mostly repeats.", "note": "This is one small glass. Its step scatters from glass to glass by 0.6 to 1.2 V, depending on the layer, so only the mean of many is a prediction. A state's shares are as the DFT code divides it among the atoms, and another division would give other shares.", "zero_of_the_shifts": "The blank only adds HfO₂ to HfO₂, which should shift nothing, yet its vacuum step lies 0.26 ± 0.05 V from that of the stack with no layer, for an unknown cause. So the zero of these shifts is unsure by about that much, and those from the blank were mostly more negative than the measured ones. This layer's mean shift is negative from the blank and positive from the stack with no layer, so the calculation doesn't show which way it moves a threshold.", "threshold_shift_of_all_cells_V": {"mean": -0.134, "standard_error": 0.06, "cells": 128, "mean_from_the_stack_with_no_layer": 0.131}, "r2SCAN": {"vacuum_step_hafnia_less_silica_eV": -1.293, "slab_gap_eV": 3.662, "highest_filled_state_shares": {"O": 0.93, "Si": 0.02, "Hf": 0.0, "Sc": 0.04, "Ti": 0.0}, "lowest_empty_state_shares": {"O": 0.2, "Si": 0.0, "Hf": 0.04, "Sc": 0.02, "Ti": 0.75}, "threshold_shift_V": -0.122, "largest_force_left_eV_per_angstrom": 0.07, "dopants": {"Sc": {"effective_coordination_number": 4.35, "oxygen_bond_angstrom": 2.038, "share_of_its_oxygens_on_Si": 0.52, "share_of_its_oxygens_on_Hf": 0.48}, "Ti": {"effective_coordination_number": 4.26, "oxygen_bond_angstrom": 1.845, "share_of_its_oxygens_on_Si": 0.12, "share_of_its_oxygens_on_Hf": 0.62}}, "Si_O_Si_bridges": 40, "oxygens_on_one_Si": 16, "O_O_bonds": 0}, "structure_from_the_learned_potentials": {"cell_angstrom": [10.5, 10.5, 29.0], "elements": "O O O O O Si Si O Si Si Si O Si Si O O O Si O Si Si O O Si Si Si O O O O O Si O O O O O O O O Si O O O Si O O O O O O O O Si O O O Si Si O Si Si Si O Si O Si O O O O O Hf O O O Hf O Hf O O O O O O O Hf O O O Hf Hf O O O O Hf O O O O O O Hf Hf O Hf O Hf O O Hf O O Hf Hf O O Hf O Hf O Hf O Hf O Hf O O Hf O Hf O O Hf O O O O O O O Hf Hf Sc O Sc Sc Sc O Sc O O Ti O Sc O O Ti O O O O O O", "tags": "101011000000111100101101001100010011001110100001010111001011010010110110211222221212112212212221212111111112222111222112211211122212121221211211111111111111111111111", "positions_angstrom": [[9.911, 7.406, 10.678], [6.463, 9.793, 5.382], [8.376, 5.985, 12.31], [7.145, 3.904, 5.762], [4.407, 9.035, 14.128], [9.336, 0.778, 9.149], [5.062, 9.721, 6.22], [4.737, 3.018, 6.306], [2.286, 0.317, 6.299], [1.471, 7.931, 7.568], [6.609, 5.971, 8.655], [3.157, 4.156, 8.036], [2.058, 4.96, 12.11], [9.721, 5.977, 11.398], [1.374, 8.177, 9.17], [2.122, 3.434, 12.725], [5.326, 6.929, 8.28], [5.747, 4.28, 6.497], [3.174, 5.767, 12.98], [3.699, 2.698, 7.495], [0.354, 8.712, 10.373], [4.496, 2.024, 11.398], [3.79, 0.089, 5.663], [2.957, 3.117, 14.089], [8.681, 3.822, 6.33], [6.807, 9.943, 8.649], [9.921, 9.946, 9.845], [4.558, 6.14, 15.23], [4.597, 8.189, 6.11], [6.177, 4.528, 8.048], [0.676, 4.201, 8.674], [3.707, 1.558, 10.081], [8.748, 3.639, 7.95], [8.982, 10.395, 5.442], [0.566, 5.583, 12.243], [6.683, 5.87, 10.263], [1.889, 9.407, 7.011], [8.011, 6.479, 7.934], [9.739, 2.187, 9.867], [7.697, 0.736, 9.112], [2.144, 3.952, 9.314], [4.516, 2.015, 8.714], [2.904, 1.619, 14.649], [9.978, 0.842, 7.659], [9.97, 1.032, 6.043], [5.452, 10.163, 7.759], [8.366, 7.775, 5.62], [2.315, 2.446, 9.91], [2.732, 6.909, 7.316], [1.17, 9.17, 11.647], [0.962, 0.732, 5.435], [1.938, 8.099, 14.173], [3.477, 10.466, 10.175], [0.699, 8.297, 15.235], [9.45, 2.54, 5.683], [2.49, 1.681, 7.173], [5.832, 5.836, 12.856], [7.912, 9.303, 5.961], [4.572, 5.427, 13.756], [6.308, 9.106, 9.899], [9.066, 6.73, 6.674], [6.97, 5.308, 11.794], [4.341, 6.862, 6.971], [4.889, 5.607, 6.066], [5.876, 9.704, 14.369], [9.337, 5.275, 5.992], [9.736, 3.682, 9.229], [1.321, 4.877, 17.761], [0.046, 7.358, 7.004], [2.443, 4.981, 10.531], [9.367, 4.791, 10.331], [7.828, 9.237, 7.594], [9.553, 9.512, 22.078], [6.764, 2.739, 19.61], [8.721, 0.905, 17.815], [0.166, 0.762, 21.799], [6.885, 7.762, 23.169], [5.733, 2.512, 23.608], [4.294, 2.51, 22.089], [2.925, 9.504, 23.551], [9.045, 9.478, 19.924], [0.481, 6.012, 23.614], [6.894, 5.803, 18.909], [5.734, 6.015, 23.608], [0.78, 2.395, 16.484], [9.305, 2.447, 19.997], [6.885, 4.263, 23.174], [2.924, 6.007, 23.562], [3.848, 9.629, 19.672], [0.167, 4.26, 21.802], [9.55, 2.512, 22.081], [3.041, 7.669, 19.529], [2.888, 0.76, 21.604], [5.414, 4.26, 21.793], [2.925, 2.503, 23.567], [3.586, 1.477, 17.718], [9.552, 6.012, 22.077], [1.195, 0.492, 18.234], [0.482, 2.51, 23.618], [6.12, 0.764, 18.165], [4.14, 7.448, 17.748], [1.503, 2.707, 19.494], [5.987, 10.28, 15.943], [8.008, 7.474, 15.732], [5.22, 2.656, 18.278], [1.332, 8.332, 18.853], [0.405, 6.745, 18.289], [5.415, 7.758, 21.783], [4.296, 6.008, 22.088], [2.891, 7.748, 21.603], [8.172, 2.516, 23.546], [7.93, 7.707, 19.302], [4.228, 4.405, 17.964], [9.094, 7.53, 17.629], [1.633, 7.758, 23.188], [1.632, 4.257, 23.194], [8.141, 4.262, 21.59], [9.871, 4.875, 15.473], [2.155, 0.625, 16.3], [8.141, 0.766, 21.589], [6.882, 0.763, 23.172], [9.345, 6.072, 19.853], [2.697, 0.989, 19.479], [8.172, 9.513, 23.539], [2.737, 4.439, 19.451], [4.024, 2.559, 19.997], [7.706, 0.512, 19.55], [2.889, 4.25, 21.61], [0.482, 9.51, 23.616], [4.298, 9.508, 22.08], [9.113, 3.781, 17.768], [1.634, 0.758, 23.19], [3.866, 7.924, 11.358], [0.169, 7.763, 21.794], [8.077, 4.251, 19.498], [5.734, 9.512, 23.602], [8.173, 6.016, 23.541], [0.782, 9.874, 15.64], [8.143, 7.76, 21.587], [6.592, 7.935, 17.234], [3.465, 9.603, 16.622], [5.412, 0.762, 21.787], [10.385, 2.056, 18.323], [5.247, 9.42, 17.74], [4.382, 8.739, 9.785], [2.407, 4.191, 15.178], [7.315, 1.3, 16.351], [3.368, 7.809, 15.609], [5.856, 2.309, 12.667], [6.975, 3.71, 11.918], [2.89, 8.998, 12.543], [9.724, 7.851, 14.842], [6.207, 0.534, 13.517], [8.284, 4.051, 16.04], [7.005, 8.533, 14.424], [5.514, 5.941, 17.306], [1.306, 7.277, 16.405], [8.296, 2.541, 15.129], [0.903, 4.2, 16.14], [4.542, 3.7, 13.854], [6.554, 3.154, 16.844], [4.12, 5.968, 20.04], [7.234, 5.632, 15.892], [1.645, 6.077, 19.817], [6.566, 9.233, 19.456]]}, "structure_after_r2SCAN": {"cell_angstrom": [10.5, 10.5, 29.0], "elements": "O O O O O Si Si O Si Si Si O Si Si O O O Si O Si Si O O Si Si Si O O O O O Si O O O O O O O O Si O O O Si O O O O O O O O Si O O O Si Si O Si Si Si O Si O Si O O O O O Hf O O O Hf O Hf O O O O O O O Hf O O O Hf Hf O O O O Hf O O O O O O Hf Hf O Hf O Hf O O Hf O O Hf Hf O O Hf O Hf O Hf O Hf O Hf O O Hf O Hf O O Hf O O O O O O O Hf Hf Sc O Sc Sc Sc O Sc O O Ti O Sc O O Ti O O O O O O", "tags": "101011000000111100101101001100010011001110100001010111001011010010110110211222221212112212212221212111111112222111222112211211122212121221211211111111111111111111111", "positions_angstrom": [[9.843, 7.452, 10.526], [6.463, 9.793, 5.382], [8.372, 6.167, 12.272], [7.145, 3.904, 5.762], [4.283, 9.429, 13.946], [9.285, 0.822, 9.123], [5.062, 9.721, 6.22], [4.737, 3.018, 6.306], [2.286, 0.317, 6.299], [1.471, 7.931, 7.568], [6.609, 5.971, 8.655], [3.157, 4.156, 8.036], [2.042, 5.183, 11.996], [9.686, 6.071, 11.327], [1.366, 8.231, 9.153], [2.124, 3.662, 12.6], [5.326, 6.929, 8.28], [5.747, 4.28, 6.497], [3.136, 6.027, 12.839], [3.699, 2.698, 7.495], [0.281, 8.762, 10.298], [4.56, 2.252, 11.407], [3.79, 0.089, 5.663], [2.887, 3.44, 14.014], [8.681, 3.822, 6.33], [6.807, 9.943, 8.649], [9.817, 9.963, 9.785], [4.418, 6.53, 15.096], [4.597, 8.189, 6.11], [6.177, 4.528, 8.048], [0.676, 4.201, 8.674], [3.756, 1.681, 10.148], [8.748, 3.639, 7.95], [8.982, 10.395, 5.442], [0.546, 5.764, 12.167], [6.67, 5.968, 10.25], [1.889, 9.407, 7.011], [8.011, 6.479, 7.934], [9.712, 2.209, 9.869], [7.65, 0.785, 9.05], [2.146, 4.007, 9.306], [4.516, 2.015, 8.714], [2.832, 1.95, 14.571], [9.978, 0.842, 7.659], [9.97, 1.032, 6.043], [5.452, 10.163, 7.759], [8.366, 7.775, 5.62], [2.348, 2.531, 9.958], [2.732, 6.909, 7.316], [1.059, 9.278, 11.563], [0.962, 0.732, 5.435], [1.829, 8.482, 13.987], [3.52, 10.588, 10.395], [0.545, 8.645, 14.997], [9.45, 2.54, 5.683], [2.49, 1.681, 7.173], [5.805, 6.096, 12.806], [7.912, 9.303, 5.961], [4.501, 5.747, 13.671], [6.315, 9.124, 9.906], [9.066, 6.73, 6.674], [6.954, 5.514, 11.796], [4.341, 6.862, 6.971], [4.889, 5.607, 6.066], [5.757, 10.006, 14.286], [9.337, 5.275, 5.992], [9.729, 3.704, 9.233], [1.087, 5.227, 17.559], [0.046, 7.358, 7.004], [2.428, 5.143, 10.422], [9.35, 4.824, 10.326], [7.828, 9.237, 7.594], [9.307, 9.949, 21.873], [6.542, 3.176, 19.402], [8.497, 1.344, 17.57], [-0.08, 1.199, 21.594], [6.638, 8.199, 22.964], [5.487, 2.949, 23.403], [4.048, 2.947, 21.884], [2.679, 9.941, 23.346], [8.829, 9.922, 19.708], [0.235, 6.45, 23.409], [6.68, 6.201, 18.745], [5.488, 6.452, 23.403], [0.553, 2.788, 16.249], [9.071, 2.832, 19.784], [6.639, 4.7, 22.969], [2.678, 6.444, 23.357], [3.618, 10.044, 19.5], [-0.08, 4.698, 21.597], [9.304, 2.95, 21.876], [2.806, 8.086, 19.33], [2.642, 1.198, 21.398], [5.168, 4.697, 21.587], [2.679, 2.94, 23.362], [3.368, 1.867, 17.538], [9.306, 6.45, 21.872], [0.962, 0.906, 18.045], [0.235, 2.947, 23.413], [5.907, 1.171, 17.978], [3.959, 7.856, 17.576], [1.272, 3.124, 19.288], [5.81, 10.517, 15.865], [7.882, 7.797, 15.586], [5.009, 3.047, 18.076], [1.119, 8.731, 18.598], [0.206, 7.125, 18.058], [5.169, 8.196, 21.578], [4.05, 6.445, 21.883], [2.645, 8.185, 21.398], [7.926, 2.953, 23.341], [7.72, 8.143, 19.087], [4.025, 4.806, 17.766], [8.926, 7.95, 17.431], [1.387, 8.195, 22.983], [1.386, 4.694, 22.989], [7.895, 4.699, 21.384], [9.646, 5.263, 15.288], [1.945, 0.97, 16.146], [7.895, 1.203, 21.384], [6.636, 1.2, 22.967], [9.131, 6.498, 19.647], [2.466, 1.413, 19.285], [7.926, 9.95, 23.334], [2.523, 4.845, 19.238], [3.795, 2.986, 19.794], [7.507, 0.972, 19.33], [2.643, 4.687, 21.405], [0.236, 9.947, 23.41], [4.052, 9.946, 21.875], [8.88, 4.187, 17.568], [1.388, 1.195, 22.985], [3.794, 8.087, 11.306], [-0.077, 8.2, 21.589], [7.865, 4.679, 19.301], [5.488, 9.949, 23.397], [7.927, 6.453, 23.336], [0.61, 10.218, 15.426], [7.897, 8.197, 21.382], [6.449, 8.29, 17.134], [3.26, 9.984, 16.464], [5.166, 1.199, 21.582], [10.166, 2.488, 18.103], [5.06, 9.78, 17.627], [4.384, 8.835, 9.754], [2.248, 4.552, 15.005], [7.073, 1.647, 16.087], [3.2, 8.208, 15.438], [5.848, 2.623, 12.743], [6.986, 3.931, 11.947], [2.843, 9.37, 12.315], [9.566, 8.189, 14.622], [6.251, 0.896, 13.626], [8.054, 4.41, 15.835], [6.844, 8.813, 14.287], [5.318, 6.345, 17.154], [1.132, 7.62, 16.182], [8.015, 2.932, 14.865], [0.7, 4.585, 15.916], [4.476, 4.03, 13.842], [6.344, 3.509, 16.631], [3.889, 6.388, 19.834], [7.031, 5.996, 15.75], [1.43, 6.488, 19.592], [6.355, 9.663, 19.303]]}, "run_times": ["melt and quench of 2 cells with the learned potential PET-MAD, 64 runs (165 atoms): 2,443 to 5,454 s each on 4 vCPUs (AMD EPYC, Intel Xeon).", "r²SCAN relaxation, 128 runs (165 atoms): 82 to 1,142 s each on 16 vCPUs (AMD EPYC, Intel Xeon).", "HSE06 single point, 4 runs (165 atoms): 401 to 666 s each on 16 vCPUs (AMD EPYC)."]}